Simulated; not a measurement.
{"formula": "Bi2Te2S", "space_group": "R3m", "property": "infrared spectrum", "method": {"name": "r²SCAN+rVV10, from the harmonic vibrations at Γ and the Born charges, with the response to a field in r²SCAN", "program": "dft", "known_error": "In our tests of r²SCAN on 200 measured infrared and Raman lines of 41 crystals, half of the frequencies were within 1.6% and nine in ten within 7%, soft ones worst, but no intensity was compared with a measurement."}, "notes": ["By symmetry, the optical modes are 4A1 + 4E, seen in both Raman and infrared spectra.", "Only a few kinds of bond are examined in naming a mode's motion, so it may also stretch others.", "The lines are at their harmonic, transverse frequencies. Stability away from Γ wasn't calculated. Intensities are areas, averaged over directions and for a mole of the formula as it's written. A relative one has the largest as 100. Brackets give the direction of the field that is absorbed. Only the main shares of the kinetic energy are given.", "r²SCAN can greatly overstate the polar distortion of a salt of Pb or Bi, and the frequencies and the static permittivity may then be well off.", "The remaining notes are on the crystal's structure and ground state.", "Without spin–orbit coupling, the gap in r²SCAN+rVV10 of a compound of Pb, Bi or Po can be far wider than the real one, as it is in PbTe and Bi₂Te₃.", "With spin–orbit coupling a gap in r²SCAN+rVV10 is usually too narrow, so it needn't be nearer the real one than the gap without."], "caution": "Some of these results are doubtful; see the notes after them.", "values": {"infrared_active_lines": 8, "strongest_line_cm-1": 64, "its_intensity_km_per_mol": 1975, "total_intensity_km_per_mol": 3867, "highest_polar_longitudinal_frequency_cm-1": 216, "lines": [{"frequency_cm-1": 40, "symmetry": "E (⊥ c)", "relative_intensity": 1, "raman_active": true, "kinetic_energy": "Bi 83%"}, {"frequency_cm-1": 64, "symmetry": "E (⊥ c)", "relative_intensity": 100, "raman_active": true, "kinetic_energy": "Te 61%, Bi 34%"}, {"frequency_cm-1": 68, "symmetry": "A1 (∥ c)", "relative_intensity": 0, "raman_active": true, "kinetic_energy": "Bi 65%, Te 28%"}, {"frequency_cm-1": 110, "symmetry": "E (⊥ c)", "relative_intensity": 7, "raman_active": true, "kinetic_energy": "Te 79%, Bi 20%"}, {"frequency_cm-1": 121, "symmetry": "A1 (∥ c)", "relative_intensity": 6, "raman_active": true, "kinetic_energy": "Te 77%, Bi 23%"}, {"frequency_cm-1": 153, "symmetry": "A1 (∥ c)", "relative_intensity": 2, "raman_active": true, "kinetic_energy": "Te 57%, Bi 41%"}, {"frequency_cm-1": 173, "symmetry": "E (⊥ c)", "relative_intensity": 72, "raman_active": true, "kinetic_energy": "S 87%", "motion": "stretches Bi–S"}, {"frequency_cm-1": 208, "symmetry": "A1 (∥ c)", "relative_intensity": 6, "raman_active": true, "kinetic_energy": "S 86%", "motion": "stretches Bi–S"}]}, "structure": {"cell": {"a": 4.272, "c": 30.088}, "sites": [["Bi", "3a", 0, 0, 0], ["Bi", "3a", 0, 0, 0.1934], ["Te", "3a", 0, 0, 0.3917], ["Te", "3a", 0, 0, 0.5951], ["S", "3a", 0, 0, 0.8171]], "relaxed_in": "r²SCAN+rVV10", "starting_structure": "a calculated one from the Alexandria database"}, "ground_state": {"method": "r²SCAN+rVV10", "program": "dft", "energy_above_hull_meV_per_atom": 51, "magnetic_order": "none"}, "notes_on_the_results": {"notes": ["The Born charges, as means over directions and each element's atoms, are 5.62 for Bi, −3.31 for Te and −4.62 for S. A line's dipole needn't follow from the mean Born charges, since their principal values run from 2.62 to 8.01 for Bi, from −4.81 to −0.08 for Te and from −5.89 to −2.07 for S.", "Spin–orbit coupling closes the gap in r²SCAN+rVV10, so these values, which leave it out, may be far off.", "The remaining notes are on the crystal's structure and ground state.", "The crystal lies 51 meV per atom above another structure of this formula, a measured one (COD 9012420) in space group R-3m."]}, "run_times": {"this_property": ["r²SCAN+rVV10 finite-difference Γ-point phonons with their ground state (5 atoms, 169 k-points): 34 s on 16 vCPUs (AMD EPYC).", "r²SCAN DFPT permittivity and Born charges with their ground state (5 atoms, 169 k-points, 800-point k-mesh for the density and further k-points of its own for the field's response): 82 s on 16 vCPUs (AMD EPYC).", "Together these used 31 vCPU-minutes."]}}